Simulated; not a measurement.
{"formula": "Cu2Cd0.25Co0.75SnS4", "space_group": "I-42m", "property": "random alloy", "of": {"alloy": "Cu2Cd1-xCoxSnS4", "x": 0.75}, "method": {"name": "r²SCAN on a special quasirandom cell of 128 atoms, at 0 K and without the entropy of mixing; the gap is HSE06's without spin–orbit coupling, from that cell's highest filled level to its lowest empty one", "program": "The DFT code, and icet 4.0 for the arrangement", "known_error": "We have no test on such alloys, and in our tests on seven alloys with a gap and no moments, whose interaction parameters were between 0 and 0.25 eV, those lay 0.03 eV from measured or fitted values on average, usually above."}, "notes": ["In our tests two codes' mixing energies differed by up to 1.3 meV per atom, which here would be 0.06 eV in the interaction parameter.", "Without a U, r²SCAN's gap in a compound with moments on an open d shell can be several times too narrow, or missing.", "r²SCAN can choose the wrong magnetic order for an end member, or give one to a crystal that really has none.", "The cell holds only 4 Cd atoms, so it is a rough stand-in for a random alloy.", "The distances are means over each shared site's 4 nearest atoms."], "structure": {"cell": {"a": 5.421, "c": 10.781}, "sites": [["Cu", "4d", 0, 0.5, 0.25], [{"Cd": 0.25, "Co": 0.75}, "2a", 0, 0, 0], ["Sn", "2b", 0, 0, 0.5], ["S", "8i", 0.2578, 0.2578, 0.3665]], "relaxed_in": "r²SCAN", "starting_structure": "one between the relaxed Cu2CdSnS4 and Cu2CoSnS4, both begun in the structure of Cu2CdSnS4, which is a calculated one from the Materials Project"}, "values": {"band_gap_eV": null, "mixing_energy_meV_per_atom": 3.6, "interaction_parameter_eV_per_shared_site": 0.155, "formation_energy_eV_per_atom": -0.478, "net_spin_moment_μB_per_atom": 0.0, "mean_sizes_of_spin_moments_in_atomic_spheres_μB": {"Co": 2.25}, "density_g_per_cm3": 4.68, "volume_Å3_per_atom": 19.8, "volume_above_vegards_law_percent": -0.2, "mean_nearest_neighbour_distances_Å": {"Cd–S": 2.52, "Co–S": 2.29}}, "ground_state": {"method": "r²SCAN", "program": "dft", "energy_above_hull_meV_per_atom": 4}, "notes_on_the_results": {"notes": ["Its gap in HSE06 has no value. The magnetic cell is over our size limit for HSE06, of about 1370 valence electrons.", "The cell's spins were started in the antiferromagnetic order that was found for Cu2CoSnS4. No other start was tried, so a lower state may exist, and a real alloy's spins may be disordered. The mixing energy is taken from each end member's own lowest state, which for Cu2CdSnS4 has no moments.", "The search for the arrangement kept half of the Co atoms on the sites of each direction of spin, as a random alloy has them on average.", "The structure is the supercell's average, in Cu2CdSnS4's symmetry, and the atoms lie up to 0.20 Å from its sites. A learned potential took the relaxation's first steps, and DFT finished it.", "The formation energy is relative to fcc Cu, ferromagnetic fcc Co (lower in r²SCAN than its usual form), hcp Cd, grey Sn and orthorhombic S₈."]}, "run_times": {"this_property": ["r²SCAN single point, 6 runs (8 atoms): from 3 s (75 k-points) to 8 s (256 k-points) on 4 vCPUs (AMD EPYC 9R45), summing to 34 s.", "r²SCAN single point (128 atoms, 3×3×3 k-mesh, spin-polarised): 23 min on 16 vCPUs (Intel Xeon).", "r²SCAN relaxation (8 atoms, 147 k-points, 4 steps): 13 s on 4 vCPUs (Intel Xeon 6975P-C).", "r²SCAN relaxation (128 atoms, 8 k-points, spin-polarised, 4 steps): 6.5 min on 16 vCPUs (Intel Xeon).", "r²SCAN single point with band energies, 2 runs (8 atoms, 147 k-points): 5 s (bands at 3 k-points) and 18 s (bands at 90 k-points) on 4 vCPUs (AMD EPYC).", "r²SCAN single point with band energies, 2 runs (128 atoms, 3×3×3 k-mesh, spin-polarised): 18 min (bands at 8 k-points) and 36 min (bands at 49 k-points) on 16 vCPUs (Intel Xeon).", "r²SCAN+SOC single point with band energies, 2 runs (8 atoms, 75 k-points): 16 s (with a search for the band edges over many further k-points) and 22 s (bands at 8 k-points) on 4 vCPUs.", "The learned potential PET-OMat, first guess at the structure, which DFT may not use (8 atoms): 7 s on 4 vCPUs (AMD EPYC).", "r²SCAN single point, 11 runs: from 7 s (8 atoms, 75 k-points, light settings) to 31 s (16 atoms, 64 k-points, spin-polarised, light settings) on 4 vCPUs (Intel Xeon), summing to 3.2 min.", "r²SCAN single point, 2 runs (16 atoms, spin-polarised): 10 s (64 k-points, light settings) and 15 s (128 k-points) on 16 vCPUs (Intel Xeon).", "r²SCAN relaxation, 2 runs (8 atoms, spin-polarised, 5 steps): 23 s (75 k-points) and 28 s (147 k-points) on 4 vCPUs (Intel Xeon).", "r²SCAN single point with band energies, 2 runs (16 atoms, 128 k-points, spin-polarised): 33 s (bands at 41 k-points) and 81 s (bands at 143 k-points) on 16 vCPUs (Intel Xeon).", "The learned potential PET-OMat, relaxations of the shaken end members, with the choice of their supercell (128 atoms): 31 s on 4 vCPUs (AMD EPYC).", "icet and the learned potential PET-OMat, search for a special quasirandom structure, and its relaxation to start DFT from, 2 runs (128 atoms): 48 to 64 s each on 4 vCPUs (AMD EPYC).", "Together these used 23 vCPU-hours.", "Of these, the runs added for a random alloy's supercell (methods run: r²SCAN, a learned potential) used 23 vCPU-hours.", "A calculation may also rest on runs that weren't added for it.", "Its runs, timed or not, include those on its pure end members."]}}